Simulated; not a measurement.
{"formula": "GdP5", "space_group": "P2_1/m", "property": "relaxed structure and formation energy", "method": {"name": "r²SCAN", "program": "dft", "known_error": "On compounds other than oxides and halides in our tests, it missed measured formation enthalpies by 0.06 eV per atom and volumes by 1.6% on average. Its competing phases and elements may have used any of our builds. Put on one zero, their energies agreed within 0.13 meV per atom in nine of ten, but about one magnetic run in fifty ended in another state."}, "notes": ["A learned potential took the relaxation's first steps, and DFT finished it. No distortion of lower symmetry was looked for, except any that an order of spins or orbitals brings, so the crystal may be unstable against one.", "The hull is built from a list of measured and predicted phases of these elements, in the same method. Most of those were relaxed by a learned potential and then loosely by DFT, which in a few left the potential's cell as it was.", "A label such as P1 counts that element's sites, in the structure's order.", "Our list of phases has no other structure of this formula, so none was compared.", "Its gap is called direct or indirect in the zone of the magnetic cell, which is twice as large as the crystal's primitive cell and folds its bands.", "r²SCAN can choose the wrong magnetic order, or give one to a crystal that really has none."], "caution": "Some of these results are doubtful; see the notes after them.", "values": {"formation_energy_eV_per_atom": -0.639, "energy_above_hull_meV_per_atom": 0, "cohesive_energy_eV_per_atom": 4.13, "band_gap_eV": 0.27, "gap_is_direct": false, "least_direct_gap_eV": 0.44, "density_g_per_cm3": 4.17, "volume_Å3_per_atom": 20.74, "magnetic_order": "antiferromagnetic", "kind_of_order_is_decided_in_this_method": true, "net_moment_μB_per_formula_unit": 0.0, "dimensions_of_bonding": 3, "is_polar": false, "nearest_neighbours_Å": {"P–P": 2.16, "Gd–P": 2.97}, "neighbours": {"Gd": "8 P at 2.97 to 3.05 Å [1 more P at 3.89 Å]", "P1": "2 P at 2.21 Å (86° apart) and 2 Gd at 2.99 and 3.05 Å", "P2": "2 P at 2.16 and 2.21 Å (97° apart) and 2 Gd at 2.99 and 3.03 Å", "P3": "3 P (1 at 2.16, 1 at 2.19 and 1 at 2.21 Å) and 1 Gd at 2.97 Å"}, "lowest_mixture_of_other_formulas": [{"formula": "P", "space_group": "P2/c", "share_of_atoms": 0.667, "formation_energy_eV_per_atom": -0.02, "lies_below_the_elements_reference": true}, {"formula": "GdP", "space_group": "Fm-3m", "share_of_atoms": 0.333, "formation_energy_eV_per_atom": -1.79, "structure_is_from": "the Materials Project"}], "energy_above_that_mixture_meV_per_atom": -29}, "measured": ["Measured at an unlisted temperature: a = 4.928 Å, b = 9.446 Å, c = 5.370 Å and β = 102.58° (Zeitschrift für anorganische und allgemeine Chemie 422, 226, 1976; COD 1527792). The relaxed volume is 2.0% larger. In the measured cell, the relaxed fractional coordinates put every atom within 0.03 Å of its measured place.", "Measured: volume 20.33 Å³/atom (diffraction)."], "structure": {"cell": {"a": 4.987, "b": 9.468, "c": 5.395, "beta": 102.36}, "sites": [["Gd", "2e", 0.0059, 0.25, 0.3493], ["P", "2e", 0.2844, 0.25, 0.898], ["P", "4f", 0.2897, 0.5298, 0.4025], ["P", "4f", 0.3844, 0.5914, 0.0454]], "relaxed_in": "r²SCAN", "before_relaxation": {"source": "a measured one from the Crystallography Open Database", "space_group": "P2_1/m", "cell": {"a": 4.928, "b": 9.446, "c": 5.37, "beta": 102.58}, "sites": [["Gd", "2e", 0.0096, 0.25, 0.351], ["P", "2e", 0.2805, 0.25, 0.8989], ["P", "4f", 0.2868, 0.5308, 0.4029], ["P", "4f", 0.3824, 0.5912, 0.0435]]}}, "notes_on_the_results": {"notes": ["Through its 8 P, Gd shares edges with 2 Gd, and corners with 2 Gd.", "The formation energy is relative to ferromagnetic hcp Gd and black P (measured enthalpies usually start from red P or else from white P, which lies higher).", "The relaxed crystal is itself among the listed phases, one from the Materials Project, and the Materials Project or the COD lists a sample in its space group.", "In r²SCAN, a gap as narrow as this crystal's is often half the real one, or less."]}, "run_times": {"relaxation_and_ground_state": ["r²SCAN single point, 8 runs (12 atoms, spin-polarised): from 12 s (40 k-points) to 22 s (90 k-points, light settings) on 4 vCPUs (AMD EPYC), summing to 2.1 min.", "r²SCAN single point, 13 runs (spin-polarised): from 5 s (24 atoms, 45 k-points, light settings) to 14 s (12 atoms, 168 k-points) on 16 vCPUs (AMD EPYC), summing to 2.0 min.", "r²SCAN relaxation (12 atoms, 90 k-points, spin-polarised, 7 steps): 15 s on 16 vCPUs (AMD EPYC).", "r²SCAN single point with band energies, 2 runs (24 atoms, 84 k-points, spin-polarised): 20 s (bands at 20 k-points) and 41 s (bands at 103 k-points) on 16 vCPUs (AMD EPYC).", "Together these used 61 vCPU-minutes."]}}